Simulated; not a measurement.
{"material": "ZnO with Mg on 16.7% of the cation sites, as a (0001) film at -1% biaxial strain", "wanted": "its permittivity, stiffness and piezoelectric constants", "series": ["ZnO with 8 Mg on cation sites, in a cell of 48 formula units, as a film: the strain changes", "ZnO with n Mg on cation sites, in a cell of 48 formula units, as a film at -1% strain: the number n changes"], "method": "Plane-wave PAW DFT in our DFT code, at 0 K, in a neutral periodic cell of 48 formula units, Zn40Mg8O48, with a smooth cutoff centred at 570 eV (510 in HSE06). Structures were searched with the learned potential PET-MAD, and relaxed on the forces of r²SCAN+rVV10. The cations are in one fixed quasi-random arrangement. The film is a bulk cell with no surfaces, whose plane is held at this strain from the same composition's stress-free wurtzite phase (positive is tensile). Its height is free. Values in r²SCAN, PBEsol and LDA are each relaxed again in that functional, on its own lattice. Gaps are between the last filled and the first empty level on four k-points that include Γ, after a search for lower electronic states, and HSE06's are on the r²SCAN+rVV10 structures. Optical permittivities and Born charges are by perturbation theory, on k-points that our DFT code refines. The ions' harmonic response, the stiffness and the Berry phases are by finite differences on a shifted 2×2×2 k-mesh.", "definitions": "Permittivities are relative and at fixed strain, stiffnesses are at fixed field, and piezoelectric constants are the proper ones. All are those of one domain, with no part from moving walls, hopping defects or a change of phase. Axis 3 is c, from a cation to the anion that it bonds along c, and the tensors are averaged about it. d33f = e33/C33 and e31f = e31 − e33·C13/C33 are a clamped film's, kt² = e33²/(e33² + ε₀·ε33·C33), and the sound speed is the longitudinal one at open circuit. Stiffnesses are the slopes of the stress in the strained state, and C13 is that of σ3. The effective polar frequency is that at which one vibration with all the Born charges' strength would give the ions' part of the permittivity. The shifts are means along axis 3, for a field or a strain along it, and linearity is tested only there. Coordinations are Hoppe's effective ones.", "known_errors": ["Mean errors of r²SCAN+rVV10 against measurements at room temperature, with marks that were set beforehand: undoped wurtzites' stiffness, 5% on 15 values (mark 10%); undoped wurtzites' piezoelectric constants, 17% on 6 values (mark 20%); undoped wurtzites' static permittivity, 8% on 5 values (mark 15%); d33 in wurtzite alloys other than AlScN, 57% on 4 values (mark 30%), which misses; their gain in d33, 37% on 6 changes with doping (mark 50%); wurtzites' optical permittivity, 12% on 11 values (mark 10%) and 37% on 5 changes with doping (mark 50%), which misses.", "For ZnO and its alloys alone, the sizes were off by these amounts: static permittivity +12 to +18% (2 values); constants e +9 to +43% (3 values); constants d +71 to +122% (2 values); stiffness −19 to +14% (5 values); optical permittivity +13 to +20% (7 values).", "Most alloys' measured values are films' or resonators', and laboratories differ by up to about half, so that error may not all be the method's. Strained films, GaN's piezoelectric constants and hosts other than AlN, GaN and ZnO weren't checked against measurements.", "Against denser k-meshes, in three alloys, the semilocal permittivities, stiffnesses and e33 moved by 0.2% at most, and the shears' e by under 2%.", "In 8 polar cells VASP, along our DFT code's patterns of shifts, differed on average by 12.6% in the ions' part of ε33, 1.2% in e33 and 0.3% in C33.", "In 12 nitride alloys, the standard deviation between two or three quasi-random arrangements was 0 to 8% in e33, 1 to 12% in d33f and 0 to 5% in ε33."], "phases": {"wurtzite": {"static_permittivity_33": {"r²SCAN+rVV10": 8.56, "r²SCAN": 8.68, "PBEsol": 9.54, "LDA": 8.94}, "static_permittivity_11": {"r²SCAN+rVV10": 7.79, "r²SCAN": 7.86, "PBEsol": 8.69, "LDA": 8.2}, "optical_permittivity_33": {"r²SCAN+rVV10": 4.06, "r²SCAN": 4.02, "PBEsol": 4.66, "LDA": 4.53}, "optical_permittivity_11": {"r²SCAN+rVV10": 3.95, "r²SCAN": 3.92, "PBEsol": 4.54, "LDA": 4.4}, "e33_C_per_m2": {"r²SCAN+rVV10": 1.24, "r²SCAN": 1.18, "PBEsol": 1.17, "LDA": 1.24}, "e31_C_per_m2": {"r²SCAN+rVV10": -0.72, "r²SCAN": -0.7, "PBEsol": -0.7, "LDA": -0.74}, "e15_C_per_m2": {"r²SCAN+rVV10": -0.55, "r²SCAN": -0.53, "PBEsol": -0.53, "LDA": -0.56}, "d33f_pm_per_V": {"r²SCAN+rVV10": 5.31, "r²SCAN": 5.12, "PBEsol": 5.21, "LDA": 5.03}, "e31f_C_per_m2": {"r²SCAN+rVV10": -1.34, "r²SCAN": -1.27, "PBEsol": -1.28, "LDA": -1.36}, "thickness_coupling_kt2_percent": {"r²SCAN+rVV10": 8.0, "r²SCAN": 7.3, "PBEsol": 6.7, "LDA": 7.3}, "C33_GPa": {"r²SCAN+rVV10": 233, "r²SCAN": 231, "PBEsol": 224, "LDA": 246}, "C11_GPa": {"r²SCAN+rVV10": 212, "r²SCAN": 211, "PBEsol": 202, "LDA": 219}, "C12_GPa": {"r²SCAN+rVV10": 133, "r²SCAN": 128, "PBEsol": 124, "LDA": 138}, "C13_GPa": {"r²SCAN+rVV10": 118, "r²SCAN": 113, "PBEsol": 110, "LDA": 123}, "C44_GPa": {"r²SCAN+rVV10": 36, "r²SCAN": 38, "PBEsol": 36, "LDA": 37}, "sound_speed_along_c_km_per_s": {"r²SCAN+rVV10": 6.89, "r²SCAN": 6.86, "PBEsol": 6.73, "LDA": 6.94}, "gap_eV": {"r²SCAN+rVV10": 1.61, "r²SCAN": 1.66, "PBEsol": 1.09, "LDA": 1.19, "HSE06": 2.95}, "lattice_constants_A": {"r²SCAN+rVV10": [3.199, 5.234], "r²SCAN": [3.208, 5.247], "PBEsol": [3.204, 5.251], "LDA": [3.163, 5.191]}, "what_explains_them_in_r²SCAN+rVV10": {"c_over_a": 1.636, "mean_u": 0.3758, "least_and_most_buckling_of_a_column_A": [0.65, 0.66], "volume_per_cation_site_A3": 23.2, "density_g_per_cm3": 5.335, "by_element": {"Zn": {"coordination": 4.0, "bond_A": 1.962, "bader_charge_e": 1.28, "born_charge_11_33_e": [2.03, 2.11], "shift_against_O_pm_per_MV_per_cm": 0.28, "shift_against_O_pm_per_percent_of_strain": 1.27}, "Mg": {"coordination": 4.0, "bond_A": 1.951, "bader_charge_e": 1.73, "born_charge_11_33_e": [1.91, 1.96], "shift_against_O_pm_per_MV_per_cm": 0.23, "shift_against_O_pm_per_percent_of_strain": 1.33}, "O": {"coordination": 4.0, "bond_A": 1.96, "bader_charge_e": -1.36, "born_charge_11_33_e": [-2.01, -2.08]}}, "mean_stress_in_the_plane_GPa": -2.2, "effective_polar_frequency_11_33_per_cm": [429, 410], "ions'_part_of_the_permittivity_33": {"linear": 4.5, "between fields of ±1 MV/cm": 4.5}, "with_the_ions_clamped": {"e33_C_per_m2": -0.62, "C33_GPa": 320}, "ions'_part_of_e33_C_per_m2": {"linear": 1.85, "between strains of ±0.5%": 1.85}}}}, "changes": {"from": "ZnO with Mg on 16.7% of the cation sites, as a (0001) film at 0% biaxial strain", "the wurtzite phase's static permittivity along c": {"r²SCAN+rVV10": -0.24, "r²SCAN": -0.24, "PBEsol": -0.25, "LDA": -0.23, "methods_agree_on_the_sign": "yes"}, "the wurtzite phase's e33, in C/m²": {"r²SCAN+rVV10": -0.13, "r²SCAN": -0.13, "PBEsol": -0.13, "LDA": -0.13, "methods_agree_on_the_sign": "yes"}, "the wurtzite phase's d33 with its plane clamped, in pm/V": {"r²SCAN+rVV10": -1.22, "r²SCAN": -1.15, "PBEsol": -1.17, "LDA": -1.11, "methods_agree_on_the_sign": "yes"}, "the wurtzite phase's thickness coupling kt², in %": {"r²SCAN+rVV10": -2.3, "r²SCAN": -2.2, "PBEsol": -2.0, "LDA": -2.1, "methods_agree_on_the_sign": "yes"}, "the wurtzite phase's C33, in GPa": {"r²SCAN+rVV10": 22, "r²SCAN": 21, "PBEsol": 20, "LDA": 23, "methods_agree_on_the_sign": "yes"}}, "r²SCAN+rVV10_structure_of_the_wurtzite_phase": {"cell_A": [[9.598, 0.0, 0.0], [0.0, 11.083, 0.0], [0.0, 0.0, 10.468]], "fractional_positions": {"Zn": "0.0002 0.9997 0.9990; 0.1669 0.2500 0.9996; 0.9996 0.1665 0.2495; 0.1666 0.4168 0.2499; 0.9995 0.9995 0.4995; 0.1665 0.2503 0.4993; 0.0003 0.1674 0.7496; 0.1688 0.4172 0.7495; 0.0011 0.5002 0.0003; 0.1665 0.7501 0.0004; 0.0000 0.6673 0.2492; 0.1652 0.9168 0.2501; 0.9990 0.4989 0.4998; 0.1661 0.7503 0.4999; 0.9999 0.6671 0.7492; 0.1666 0.9170 0.7496; 0.3332 0.9999 0.0008; 0.5005 0.2509 0.0002; 0.3334 0.1676 0.2504; 0.5011 0.4165 0.2511; 0.5003 0.2498 0.4997; 0.3339 0.1652 0.7499; 0.3341 0.4996 0.0025; 0.4984 0.7506 0.0011; 0.5011 0.9165 0.2503; 0.5005 0.7497 0.5006; 0.4991 0.9160 0.7504; 0.8329 0.2495 0.9996; 0.6673 0.1651 0.2501; 0.6668 0.9991 0.5007; 0.8332 0.2504 0.5005; 0.6664 0.1670 0.7499; 0.8338 0.4177 0.7510; 0.6655 0.4997 0.0016; 0.8345 0.7504 0.9998; 0.8332 0.9167 0.2496; 0.6682 0.5002 0.5011; 0.8325 0.7493 0.4999; 0.6669 0.6670 0.7507; 0.8342 0.9165 0.7502", "Mg": "0.3333 0.0000 0.4987; 0.4996 0.4162 0.7494; 0.3324 0.6684 0.2501; 0.3326 0.5002 0.5000; 0.3323 0.6663 0.7502; 0.6665 0.9999 0.9987; 0.8332 0.4157 0.2485; 0.6663 0.6674 0.2484", "O": "0.9996 0.0002 0.1870; 0.1665 0.2502 0.1876; 0.9997 0.1666 0.4376; 0.1671 0.4170 0.4381; 0.9999 0.0005 0.6875; 0.1674 0.2501 0.6876; 0.0001 0.1667 0.9375; 0.1676 0.4168 0.9378; 0.9993 0.4997 0.1883; 0.1667 0.7503 0.1880; 0.9997 0.6662 0.4377; 0.1670 0.9171 0.4380; 0.0006 0.4999 0.6878; 0.1671 0.7500 0.6881; 0.0003 0.6666 0.9372; 0.1670 0.9167 0.9375; 0.3333 0.0001 0.1890; 0.5006 0.2501 0.1882; 0.3333 0.1661 0.4382; 0.4996 0.4173 0.4397; 0.3333 0.9994 0.6858; 0.4999 0.2503 0.6880; 0.3338 0.1666 0.9380; 0.4998 0.4169 0.9366; 0.3340 0.5014 0.1904; 0.4994 0.7495 0.1891; 0.3330 0.6661 0.4375; 0.4995 0.9167 0.4384; 0.3351 0.5009 0.6871; 0.4989 0.7491 0.6888; 0.3329 0.6661 0.9376; 0.5001 0.9171 0.9383; 0.6667 0.9995 0.1857; 0.8331 0.2499 0.1877; 0.6670 0.1660 0.4380; 0.8331 0.4162 0.4358; 0.6666 0.9997 0.6888; 0.8333 0.2507 0.6882; 0.6664 0.1660 0.9380; 0.8333 0.4170 0.9391; 0.6677 0.5006 0.1894; 0.8327 0.7499 0.1878; 0.6664 0.6663 0.4359; 0.8331 0.9162 0.4375; 0.6662 0.4998 0.6890; 0.8330 0.7500 0.6876; 0.6663 0.6670 0.9392; 0.8327 0.9171 0.9379"}}, "run_times": ["one phase's search with PET-MAD, and its r²SCAN+rVV10 relaxations in our DFT code (96 atoms): 92 s on 4 vCPUs (AMD EPYC).", "one phase's search with PET-MAD, and its r²SCAN+rVV10 relaxations in our DFT code (96 atoms): 80 s on 8 vCPUs (AMD EPYC).", "one phase's r²SCAN+rVV10 relaxations in our DFT code as a clamped film, with starts and steps from PET-MAD (96 atoms): 124 s on 8 vCPUs (AMD EPYC).", "r²SCAN+rVV10 relaxations and responses to fields and strains, for 1 phase, in our DFT code (96 atoms): 119 s on one H200.", "the phases relaxed again in r²SCAN, in our DFT code, with steps from PET-MAD (96 atoms): 88 s on 8 vCPUs (AMD EPYC).", "r²SCAN relaxations and responses to fields and strains, for 1 phase, in our DFT code (96 atoms): 69 s on one H200.", "the phases relaxed again in PBEsol, in our DFT code, with steps from PET-MAD (96 atoms): 74 s on 8 vCPUs (AMD EPYC).", "PBEsol relaxations and responses to fields and strains, for 1 phase, in our DFT code (96 atoms): 62 s on one H200.", "the phases relaxed again in LDA, in our DFT code, with steps from PET-MAD (96 atoms): 72 s on 8 vCPUs (AMD EPYC).", "LDA relaxations and responses to fields and strains, for 1 phase, in our DFT code (96 atoms): 57 s on one H200.", "HSE06 single points in our DFT code, with a search for lower electronic states (96 atoms): 21 s on one H200."]}